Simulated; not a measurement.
{"material": "Pm-3m Fe₄N(111) on Pmmn Cu₃Sn(100)", "family": "joints between two conductors", "design": {"substrate": "Cu3Sn", "film": "Fe4N", "fit": 1}, "method": "One abrupt interface between two stoichiometric slabs in vacuum, at 0 K, with the film strained to the substrate. Indices are on the axes of each space group's standard setting. Each crystal was relaxed beforehand in r²SCAN+rVV10 in VASP. The learned potential PET-MAD ranked its faces and endings, and with D3 chose the arrangement, and but for magnetic metals and some other magnets set the film's thinning and inner displacements and each slab's far face, which DFT holds as they are. r²SCAN+rVV10 in our DFT code (PAW, 480 eV, dipole correction) relaxed up to 6 Å on each side of the interface, and the same atoms of each slab alone, for up to three pairs of endings. The values are those of the pair with the highest work of separation less the cost of its two cuts, which is the potential's less what the bare slabs gain in DFT.", "check_against_measurements": {"summary": "The works were compared with published values for 30 pairs. The 6 pairs of solid elements, whose values rest on estimated surface energies, were 0.27 J/m² off (root mean square), but the 24 of a metal on a carbide, nitride or boride, mostly measured as liquid drops and then raised by 28% (the median by which the solid metals' calculated surface energies exceed their liquids' measured surface tensions), were 1.3 J/m² too high on average, and their differences hardly beat predicting none (1.15 against 1.26 J/m²). The work functions of 41 faces, nearly all of elements, were 0.31 eV off, and 0.11 eV too low on average. Works between other compounds, and the distance, are unchecked. About a fifth of the library was added after this comparison: most of its magnets, ordered alloys and semimetals, every crystal of over 24 atoms, and those with Pr, Nd or a noble gas.", "properties": {"work of separation": {"bar": "missed, with an error in a change of 1.18 J/m², against a bar of 0.45 and 1.44 for predicting no change", "least_change_taken_as_resolved": "1.45 J/m²"}, "contact potential": {"bar": "missed, with an error in a change of 0.41 eV, against a bar of 0.30 and 0.82 for predicting no change", "least_change_taken_as_resolved": "0.45 eV"}}}, "warnings": ["r²SCAN often makes a magnetic metal's moments too large, as it may Fe₄N's.", "Nothing tests how far the two crystals would react in time, or whether this interface could be grown. Other faces, endings or oxygen contents can give very different values."], "substrate": {"formula": "Cu3Sn", "space_group": "Pmmn", "lattice_lengths_A": [4.282, 5.459, 4.757], "face": "(100)", "cells_in_the_ending": 1, "outer_planes_before_relaxing": "Cu₃Sn, Cu₃Sn at 2.1 Å", "on_the_relaxed_bare_face": "each element's outermost atom lies at a depth of 0.0 Å for Sn and 0.3 Å for Cu", "bare_work_function_eV": 4.75}, "film": {"formula": "Fe4N", "space_group": "Pm-3m", "lattice_lengths_A": [3.789, 3.789, 3.789], "face": "(111)", "cells_in_the_ending": 1, "outer_planes_before_relaxing": "Fe₄, N at 1.1 Å, Fe₄ at 2.2 Å", "on_the_relaxed_bare_face": "each element's outermost atom lies at a depth of 0.0 Å for Fe and 0.9 Å for N", "note": "The lattice lengths are the unstrained crystal's, and the bare levels the strained film's.", "bare_work_function_eV": 4.68}, "fit": "2 cells of Fe₄N(111) on 2 of Cu₃Sn(100), with [10-1] along [010], in 51.9 Å² and 108 atoms; the film is strained by +2.5% and +1.9% in the plane and −2.4% along its normal", "values": {"work_of_separation_J_per_m2": 3.36, "shortest_distance_across_A": 2.53, "contact_potential_eV": -0.07}, "standard_errors": {}, "definitions": {"work_of_separation_J_per_m2": "The energy to part the interface into two relaxed slabs, with the film still strained.", "shortest_distance_across_A": "The shortest distance between an atom of the substrate and one of the film.", "contact_potential_eV": "The film's work function less the substrate's, on the bare faces that join."}, "search": ["the learned potential PET-MAD, with D3's dispersion, relaxed 32 placings of 2 pairs of endings, and has a work of separation of 4.51 J/m² for this one", "Cu₃Sn ends, before relaxing and in one cell of its face, in Cu₃Sn, Cu₃Sn at 2.1 Å", "Fe₄N ends, before relaxing and in one cell of its face, in Fe₄, N at 1.1 Å, Fe₄ at 2.2 Å", "the potential has no spin, and was given Cr in place of Fe", "in the search, magnetic Fe₄N kept its bulk's structure throughout"], "other_endings": ["in the same DFT with Fe₄N ending in N, Fe₄ at 1.1 Å, N at 2.2 Å, which ranks 0.97 J/m² behind: contact potential +0.76 eV and work of separation 2.41 J/m², with a bare work function of 5.51 eV for Fe₄N and N–Cu nearest across (its joined cell's furthest atom, of Fe, moved 0.28 Å)"], "bonding": "shortest distance across 2.53 Å (Fe–Cu, the film's atom first); contacts within 1.17 times their covalent radii and 0.7 Å of both atoms' shortest: Fe–Cu 34.7 per nm² at 2.53–2.70 Å, Fe–Sn 11.6 per nm² at 2.75–2.77 Å", "magnetism": ["bulk Fe₄N is ferromagnetic, with 2.7 to 3.1 µB on Fe and 10.9 µB for each formula unit, which came lowest from 6 collinear starts in VASP's r²SCAN before it was relaxed, by 132 meV for each magnetic atom; longer and non-collinear orders weren't tried, and the real crystal's may differ", "in our DFT code's spheres, which differ from VASP's, its magnetic atoms nearest the interface have 2.7 to 3.0 µB on Fe, against 2.8 to 3.1 µB on Fe at the bare face; inside the slab they have 2.5 to 3.1 µB on Fe", "with spins started as in the bulk, the joined cell has 133.3 µB, and its parts 134.3"], "moments_of_the_structures_atoms_bohr_magnetons": [0.0, 0.0, 0.0, 0.0, 0.0, 0.0, 0.0, 0.0, 0.0, 0.0, -0.0, 0.0, -0.0, 0.0, 0.0, -0.0, -0.0, -0.0, 0.01, 0.0, 0.02, -0.0, 0.02, -0.02, 0.0, 0.0, 0.0, 0.0, 0.0, 0.0, 0.0, 0.0, 0.0, -0.0, 0.0, 0.0, -0.0, 0.0, 0.0, -0.0, -0.0, 0.01, -0.0, 0.0, 0.02, 0.02, -0.0, -0.02, 0.14, 3.22, 2.66, 2.68, 2.66, 0.1, 3.11, 2.56, 2.57, 2.56, 0.07, 3.11, 2.53, 2.53, 2.53, 0.07, 3.1, 2.45, 2.45, 2.46, 0.07, 3.08, 2.46, 2.47, 2.47, 0.04, 3.02, 2.81, 2.69, 2.72, 0.14, 3.22, 2.66, 2.68, 2.66, 0.1, 3.11, 2.56, 2.57, 2.56, 0.07, 3.11, 2.53, 2.53, 2.53, 0.07, 3.1, 2.46, 2.45, 2.45, 0.07, 3.08, 2.47, 2.47, 2.46, 0.04, 3.02, 2.71, 2.69, 2.81], "structure": {"cell_A": [[0.0, 5.459, 0.0], [-9.513, 0.0, 0.0], [0.0, 0.0, 38.4]], "symbols": "Cu Cu Cu Sn Cu Cu Cu Sn Cu Cu Cu Sn Cu Cu Cu Sn Cu Cu Cu Sn Cu Cu Cu Sn Cu Cu Cu Sn Cu Cu Cu Sn Cu Cu Cu Sn Cu Cu Cu Sn Cu Cu Cu Sn Cu Cu Cu Sn N Fe Fe Fe Fe N Fe Fe Fe Fe N Fe Fe Fe Fe N Fe Fe Fe Fe N Fe Fe Fe Fe N Fe Fe Fe Fe N Fe Fe Fe Fe N Fe Fe Fe Fe N Fe Fe Fe Fe N Fe Fe Fe Fe N Fe Fe Fe Fe N Fe Fe Fe Fe", "substrate_atoms": 48, "positions_from_the_learned_potential_A": [[-0.94, 0.0, 7.14], [-3.13, 1.41, 7.14], [-3.13, 4.05, 7.14], [-0.77, 2.73, 6.8], [-3.89, 2.73, 9.21], [-1.6, 1.42, 9.19], [-1.6, 4.04, 9.19], [-3.98, 0.0, 9.2], [-0.96, 5.46, 11.31], [-3.12, 1.39, 11.33], [-3.12, 4.07, 11.33], [-0.75, 2.73, 11.37], [-3.8, 2.73, 13.47], [-1.64, 1.34, 13.46], [-1.64, 4.12, 13.46], [-4.01, 0.0, 13.44], [-0.96, 0.0, 15.59], [-3.12, 1.39, 15.57], [-3.12, 4.08, 15.57], [-0.76, 2.73, 15.58], [-3.88, 2.74, 17.76], [-1.62, 1.42, 17.75], [-1.62, 4.04, 17.76], [-3.99, 5.46, 17.66], [-5.69, 0.0, 7.14], [-7.88, 1.41, 7.14], [-7.89, 4.05, 7.14], [-5.52, 2.73, 6.8], [-8.65, 2.73, 9.21], [-6.36, 1.42, 9.19], [-6.36, 4.04, 9.19], [-8.73, 0.0, 9.2], [-5.71, 5.46, 11.31], [-7.87, 1.39, 11.33], [-7.87, 4.07, 11.33], [-5.51, 2.73, 11.37], [-8.55, 2.73, 13.46], [-6.4, 1.33, 13.46], [-6.39, 4.12, 13.46], [-8.77, 5.46, 13.44], [-5.72, 0.0, 15.59], [-7.88, 1.39, 15.57], [-7.88, 4.07, 15.57], [-5.51, 2.73, 15.58], [-8.63, 2.73, 17.76], [-6.38, 1.42, 17.76], [-6.38, 4.04, 17.75], [-8.75, 0.0, 17.65], [-1.59, 1.37, 31.6], [-0.01, 4.1, 30.53], [-2.39, 0.0, 30.53], [-0.01, 1.37, 30.53], [-2.39, 2.73, 30.53], [-7.94, 1.37, 29.46], [-1.59, 1.37, 28.39], [-8.73, 0.0, 28.39], [-1.59, 4.1, 28.39], [-8.73, 2.73, 28.39], [-0.01, 4.1, 27.33], [-7.94, 1.37, 26.26], [-0.8, 2.73, 26.26], [-7.94, 4.1, 26.26], [-0.8, 0.0, 26.26], [-1.59, 1.37, 25.19], [-0.01, 4.1, 24.12], [-2.39, 0.0, 24.12], [-0.01, 1.37, 24.12], [-2.39, 2.73, 24.12], [-7.94, 1.37, 23.05], [-1.59, 1.37, 21.99], [-8.73, 0.0, 21.99], [-1.59, 4.1, 21.99], [-8.73, 2.73, 21.99], [-0.01, 4.1, 20.92], [-7.94, 1.37, 19.85], [-0.8, 2.73, 19.85], [-7.94, 4.1, 19.85], [-0.8, 0.0, 19.85], [-6.35, 4.1, 31.6], [-4.77, 1.37, 30.53], [-7.14, 2.73, 30.53], [-4.77, 4.1, 30.53], [-7.14, 0.0, 30.53], [-3.18, 4.1, 29.46], [-6.35, 4.1, 28.39], [-3.97, 2.73, 28.39], [-6.35, 1.37, 28.39], [-3.97, 0.0, 28.39], [-4.77, 1.37, 27.33], [-3.18, 4.1, 26.26], [-5.56, 0.0, 26.26], [-3.18, 1.37, 26.26], [-5.56, 2.73, 26.26], [-6.35, 4.1, 25.19], [-4.77, 1.37, 24.12], [-7.14, 2.73, 24.12], [-4.77, 4.1, 24.12], [-7.14, 0.0, 24.12], [-3.18, 4.1, 23.05], [-6.35, 4.1, 21.99], [-3.97, 2.73, 21.99], [-6.35, 1.37, 21.99], [-3.97, 0.0, 21.99], [-4.77, 1.37, 20.92], [-3.18, 4.1, 19.85], [-5.56, 0.0, 19.85], [-3.18, 1.37, 19.85], [-5.56, 2.73, 19.85]], "relaxed_positions_A": [[-0.94, 0.0, 7.14], [-3.13, 1.41, 7.14], [-3.13, 4.05, 7.14], [-0.77, 2.73, 6.8], [-3.89, 2.73, 9.21], [-1.6, 1.42, 9.19], [-1.6, 4.04, 9.19], [-3.98, 0.0, 9.2], [-0.96, 5.46, 11.31], [-3.12, 1.39, 11.33], [-3.12, 4.07, 11.33], [-0.75, 2.73, 11.37], [-3.8, 2.73, 13.49], [-1.64, 1.34, 13.48], [-1.64, 4.12, 13.48], [-4.02, 0.0, 13.47], [-0.96, 0.0, 15.64], [-3.12, 1.38, 15.62], [-3.12, 4.08, 15.62], [-0.76, 2.73, 15.63], [-3.87, 2.74, 17.8], [-1.62, 1.4, 17.79], [-1.63, 4.06, 17.81], [-4.01, 5.46, 17.75], [-5.69, 0.0, 7.14], [-7.88, 1.41, 7.14], [-7.89, 4.05, 7.14], [-5.52, 2.73, 6.8], [-8.65, 2.73, 9.21], [-6.36, 1.42, 9.19], [-6.36, 4.04, 9.19], [-8.73, 0.0, 9.2], [-5.71, 5.46, 11.31], [-7.87, 1.39, 11.33], [-7.87, 4.07, 11.33], [-5.51, 2.73, 11.37], [-8.56, 2.73, 13.49], [-6.4, 1.34, 13.49], [-6.4, 4.12, 13.48], [-8.78, 5.46, 13.47], [-5.72, -0.0, 15.64], [-7.88, 1.38, 15.62], [-7.88, 4.08, 15.62], [-5.51, 2.73, 15.63], [-8.63, 2.72, 17.81], [-6.39, 1.4, 17.81], [-6.38, 4.06, 17.79], [-8.76, 0.0, 17.76], [-1.6, 1.36, 31.48], [-0.01, 4.09, 30.41], [-2.39, -0.0, 30.41], [-0.01, 1.36, 30.41], [-2.39, 2.73, 30.41], [-7.94, 1.36, 29.34], [-1.6, 1.36, 28.28], [-8.73, -0.0, 28.28], [-1.6, 4.09, 28.28], [-8.73, 2.73, 28.28], [-0.01, 4.09, 27.21], [-7.94, 1.36, 26.14], [-0.8, 2.73, 26.14], [-7.94, 4.09, 26.14], [-0.8, -0.0, 26.14], [-1.6, 1.36, 25.07], [-0.01, 4.09, 24.06], [-2.39, -0.01, 24.06], [-0.0, 1.36, 24.06], [-2.4, 2.73, 24.05], [-7.94, 1.36, 23.01], [-1.61, 1.36, 22.01], [-8.74, -0.03, 21.99], [-1.59, 4.07, 21.99], [-8.77, 2.73, 21.98], [-0.02, 4.09, 20.88], [-7.94, 1.41, 19.97], [-0.84, 2.66, 19.84], [-7.84, 4.02, 19.92], [-0.93, 0.09, 19.95], [-6.35, 4.09, 31.48], [-4.77, 1.36, 30.41], [-7.15, 2.73, 30.41], [-4.77, 4.09, 30.41], [-7.15, -0.0, 30.41], [-3.18, 4.09, 29.34], [-6.35, 4.09, 28.28], [-3.97, 2.73, 28.28], [-6.35, 1.36, 28.28], [-3.97, -0.0, 28.28], [-4.77, 1.36, 27.21], [-3.18, 4.09, 26.14], [-5.56, -0.0, 26.14], [-3.18, 1.36, 26.14], [-5.56, 2.73, 26.14], [-6.35, 4.09, 25.07], [-4.77, 1.36, 24.06], [-7.16, 2.73, 24.05], [-4.76, 4.1, 24.06], [-7.14, 0.01, 24.06], [-3.19, 4.1, 23.01], [-6.36, 4.1, 22.01], [-4.01, 2.73, 21.98], [-6.34, 1.39, 21.99], [-3.98, 0.03, 21.99], [-4.78, 1.37, 20.88], [-3.19, 4.05, 19.96], [-5.69, -0.09, 19.95], [-3.09, 1.43, 19.92], [-5.59, 2.8, 19.84]], "largest_force_eV_per_A": 0.078}, "run_times": ["structure search with the learned potential PET-MAD and D3 (108 atoms): 184 s on 16 vCPUs (Intel Xeon).", "r²SCAN+rVV10 relaxation of a slab in our DFT code, 6 runs (48 to 108 atoms): 127 to 2,364 s each on 16 vCPUs (AMD EPYC, Intel Xeon).", "r²SCAN+rVV10 single point of a slab in our DFT code, 2 runs (108 atoms): 661 to 725 s each on 60 vCPUs (AMD EPYC).", "r²SCAN+rVV10 single point of a slab in our DFT code, 3 runs (48 to 60 atoms): 53 to 246 s each on 16 vCPUs (AMD EPYC)."]}